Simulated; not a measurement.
{"formula": "Cs3Cu2MnCl8", "space_group": "P2_1/m", "property": "orbital make-up of the electronic states", "method": {"name": "r²SCAN+U+rVV10 (U = 1.7 eV on Mn), with Löwdin's projections of the states", "program": "our DFT code", "known_error": "In our tests on eleven compounds of Cr to Ni, VASP's U, which acts on other orbitals than our DFT code's, gave the d states 1 to 9 points more of the valence edge, in one made the lowest empty state another band's, and moved the d states' centre up by up to 0.4 eV and the anion's p down by up to 0.6 in the five where those were compared, while another choice of orbitals often changes a share by 10 to 60% of itself."}, "notes": ["Our DFT code projects the states on free atoms' orbitals, made orthogonal by Löwdin's method, and our own script averages over energy, so counts and shares are approximate.", "A shell's centre is the mean energy of the middle 80% of its filled states, over all its element's atoms, and its marks are the means around their 10% and 90% points. Its count includes its share of the bonds, so a formally empty shell has one too.", "Energies are from the Fermi level, and states are counted down to −12 eV, or −17 for Cs 5p and Cl 3p. A shell may have gaps between its marks, so its centre is a mean and needn't be a level. Weight in a distant band can pull a mark far out, and the centre too.", "The U lowers the filled states of the shell that it acts on and raises the empty ones, so these figures depend on its size.", "Densities of states are of both spins, and are converged to about 5%, except beside narrow peaks and in dips. Those at the Fermi level are averaged over about 0.1 eV, so beside a steep edge they take in its tail.", "The empty d shell of Cs isn't projected on, though those of Ca, Sr and Ba are. So the other atoms' figures take in part of that weight, and can read up to about a fifth higher than they would beside one of those three.", "The rest of the states lies in shells that aren't named, such as most elements' outer s, or in no orbital, as between the atoms. Most metals' empty p shells aren't projected on, so their neighbours' counts and shares take in part of that weight.", "These states are calculated without spin–orbit coupling, which would split Cs 5p.", "The remaining notes are on the crystal's structure and ground state.", "r²SCAN binds monovalent Cu in halides too weakly against divalent Cu and the metal, by 0.3 to 0.5 eV for each Cu atom in our tests against measurement. So it makes the real CuCl, CuBr and CuI unstable, and halides with less Cu too stable.", "r²SCAN+U+rVV10 can choose the wrong magnetic order, or give one to a crystal that really has none."], "caution": "The crystal's structure or ground state is in some doubt; see the notes after the results.", "structure": {"cell": {"a": 9.232, "b": 7.083, "c": 12.373, "beta": 91.35}, "sites": [["Cs", "2e", 0.0103, 0.25, 0.2646], ["Cs", "2e", 0.3467, 0.25, 0.9165], ["Cs", "2e", 0.6471, 0.25, 0.591], ["Cu", "2e", 0.2223, 0.25, 0.5856], ["Cu", "2e", 0.7763, 0.25, 0.9204], ["Mn", "2e", 0.5057, 0.25, 0.251], ["Cl", "2e", 0.3493, 0.25, 0.4125], ["Cl", "2e", 0.6792, 0.25, 0.0851], ["Cl", "2e", 0.9912, 0.25, 0.8521], ["Cl", "2e", 0.9937, 0.25, 0.5435], ["Cl", "4f", 0.327, 0.5041, 0.6698], ["Cl", "4f", 0.3452, 0.0098, 0.1629]], "relaxed_in": "r²SCAN+U+rVV10 (U = 1.7 eV on Mn)", "starting_structure": "a calculated one from the Alexandria database"}, "values": {"filled_shells": {"Cs 5p": {"electrons_per_atom": 6.0, "centre_eV": -7.54, "lower_mark_eV": -7.7, "upper_mark_eV": -7.1}, "Cu 3d": {"electrons_per_atom": 9.6, "centre_eV": -1.54, "lower_mark_eV": -3.6, "upper_mark_eV": -0.5}, "Mn 3d": {"electrons_per_atom": 5.2, "centre_eV": -3.98, "lower_mark_eV": -5.4, "upper_mark_eV": -2.2}, "Cl 3p": {"electrons_per_atom": 5.7, "centre_eV": -3.08, "lower_mark_eV": -5.0, "upper_mark_eV": -1.4}}, "states_at_the_fermi_level_per_eV_per_atom": 0.31, "mean_states_per_eV_per_atom_in_ranges_from_the_fermi_level": {"−1.5 to 0 eV": 0.91, "−0.3 to 0 eV": 0.33, "0 to 0.3 eV": 0.23, "0 to 1.5 eV": 0.046}, "shares_at_the_fermi_level_percent": {"Cu 3d": 60, "Cl 3p": 33, "Mn 3d": 3, "the rest": 3}, "states_at_the_fermi_level_per_eV_per_atom_of_its_element": {"Cu 3d": 1.31, "Mn 3d": 0.13, "Cl 3p": 0.18}}, "ground_state": {"method": "r²SCAN+U+rVV10", "program": "our DFT code", "energy_above_hull_meV_per_atom": 42, "magnetic_order": "ferrimagnetic", "kind_of_order_is_decided_in_this_method": false}, "notes_on_the_results": {"notes": ["Within 1.5 eV of the Fermi level the density of states, per eV and atom and averaged over about 0.1 eV, is highest (1.73) at −1.05 eV. It stays above half of that from −1.38 to −0.63 eV. Within 1.5 eV of the Fermi level it is lowest (0.000) at the upper end of that range.", "The remaining notes are on the crystal's structure and ground state.", "The crystal's relaxation began in space group P-3m1 with 14 atoms in the primitive cell, and didn't keep that symmetry.", "The magnetic order is undecided, since an order that lay near or below parallel spins in rougher runs has no final run on this structure.", "The electrons with a U may settle in several states, and this is the lowest that a search found in this cell.", "The ground state's Fermi level lies about 0.2 eV below a gap of about 3.0 eV, with 2 holes between them for every 28 atoms.", "The crystal comes out as a metal with its U, which suits insulators: a U favours moments, and an order of charges or orbitals that would open a gap can be missed."]}, "run_times": {"this_property": ["Our DFT code, r²SCAN+U+rVV10 single point with density of states (56 atoms, 60 k-points, 210-point k-mesh for the density of states, spin-polarised): 20 min on 32 vCPUs (Intel Xeon)."]}}